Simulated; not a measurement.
{"material": "amorphous Ti₉₂Nb₈ oxide", "family": "optical oxide films and glasses", "design": {"base": "Ti", "second": "Nb", "second_percent": 8, "third": null, "third_percent": 0, "fourth": null, "fourth_percent": 0}, "nominal_atomic_percent": {"Nb": 2.63, "O": 67.11, "Ti": 30.26}, "method": "One cell of this glass, which learned potentials quenched from the melt and DFT then relaxed. One cell's values scatter about the glass's. Springs kept the hot anions from pairing. So fast a quench leaves more disorder than a real glass has, and the composition may really crystallise or unmix. VASP then calculated the cells in r²SCAN+rVV10 at one k-point, without spin. A learned potential proposes how the ions follow a strain or a field, and directions in which it slides are pinned. That can leave one cell's modulus a fifth too high. The moduli are Voigt's averages, an upper bound. Neighbours are counted within 1.32 times the cation's usual distance to its three nearest anions, and their means are over the cations. The mean bond length averages each kind of bond's median. The formation energy is from the elements' crystals and molecules, with no correction. The electrons' responses are plain r²SCAN's. The spectrum is of independent electrons on a finer mesh, with the empty bands raised by HSE06's shift. Tauc's line is fitted where α is 30,000 to 200,000 per cm, and no gap is given where it ends well below the cells' lowest transitions. The index is at 633 nm, from ε∞ in a finite field, with that spectrum's dispersion.", "check_against_measurements": {"summary": "Against measurements on dense films and bulk glasses of oxides and oxynitrides, this method's mean error, and its root-mean-square error in a change, were: density 1% low and 5% (45 cases); Young's modulus 18% low and 21% (29 cases); index 1% high and 3% (34 cases); dielectric constant κ 3% low and 37% (76 cases); Tauc gap 13% low and 23% (31 cases, and 1 with no value). Over amorphous materials of all sorts, they were 1% high and 2% for 50 bond lengths, and 1% high and 13% for 53 coordination numbers. No formation energy or thermal conductivity was compared.", "properties": {"density": {"bar": "met", "least_change_taken_as_resolved": "12%"}, "Young's modulus": {"bar": "missed, with an error in a change of 21% (23% among films), against a bar of 11% and 64% for predicting no change", "least_change_taken_as_resolved": "26%"}, "refractive index": {"bar": "missed, with an error in a change of 4.1% among films, against a bar of 3.5% and 19% for predicting no change", "least_change_taken_as_resolved": "7%"}, "dielectric constant κ": {"bar": "missed, with an error in a change of 37% (45% among films), against a bar of 15% and 90% for predicting no change", "least_change_taken_as_resolved": "57%"}, "Tauc gap": {"bar": "missed, with an error in a change of 23%, against a bar of 9% and 39% for predicting no change", "least_change_taken_as_resolved": "26%"}, "mean bond length": {"bar": "missed, with an error in a change of 2.7% among films, against a bar of 2% and 22% for predicting no change", "least_change_taken_as_resolved": "4%"}, "mean coordination number": {"bar": "missed, with an error in a change of 13% (15% among films), against a bar of 10% and 69% for predicting no change", "least_change_taken_as_resolved": "17%"}}}, "atoms_in_the_cell": {"Nb": 2, "O": 67, "Ti": 31}, "density_g_per_cm3": 4.145, "youngs_modulus_gpa": 109.37, "mean_coordination": 5.758, "mean_bond_length_angstrom": 1.946, "formation_energy_ev_per_atom": -3.269, "bulk_modulus_gpa": 107.91, "shear_modulus_gpa": 41.083, "failures": [], "structure_from_the_learned_potential": {"cubic_cell_side_angstrom": 10.298, "positions_angstrom": {"Nb": [[6.895, 10.291, 9.386], [9.636, 1.185, 5.804]], "O": [[1.717, 3.211, 10.218], [5.501, 9.613, 5.32], [0.882, 1.911, 5.105], [7.804, 1.395, 5.252], [0.378, 7.68, 3.989], [6.664, 2.983, 7.291], [9.928, 8.022, 7.646], [4.866, 6.251, 1.177], [4.239, 2.646, 8.187], [6.424, 0.413, 3.099], [7.057, 4.347, 10.066], [5.593, 7.367, 3.86], [1.716, 9.082, 8.492], [8.57, 5.996, 4.57], [1.607, 9.655, 2.094], [2.24, 1.224, 8.105], [9.499, 3.141, 9.112], [3.527, 5.89, 4.308], [7.774, 8.422, 4.178], [4.189, 9.536, 7.708], [1.143, 1.949, 2.301], [8.231, 6.631, 9.744], [3.693, 1.207, 5.889], [6.891, 2.915, 1.812], [2.387, 4.171, 2.098], [1.945, 6.333, 1.014], [3.913, 1.538, 2.602], [1.285, 3.358, 7.489], [9.548, 4.024, 1.289], [2.766, 7.528, 2.876], [7.1, 7.423, 6.692], [4.774, 4.388, 2.85], [0.359, 8.106, 0.019], [9.419, 0.677, 3.597], [9.194, 3.147, 6.328], [0.419, 0.666, 10.152], [8.526, 9.365, 9.789], [2.992, 3.246, 4.726], [6.968, 1.856, 9.574], [9.829, 6.466, 1.817], [8.684, 1.402, 1.369], [7.355, 5.526, 2.278], [9.904, 0.769, 7.719], [0.298, 5.739, 6.217], [3.699, 4.494, 6.6], [0.65, 5.545, 9.279], [3.665, 9.728, 3.766], [5.652, 2.617, 4.691], [8.274, 3.409, 3.818], [5.565, 5.265, 8.258], [4.573, 7.269, 6.335], [4.802, 8.821, 1.8], [8.308, 5.21, 7.532], [6.029, 7.902, 8.97], [2.093, 6.773, 7.505], [0.421, 4.525, 3.759], [10.041, 9.551, 5.645], [9.645, 9.031, 2.075], [4.658, 3.457, 0.321], [7.173, 8.289, 1.415], [3.1, 8.701, 0.096], [3.649, 6.623, 9.307], [3.098, 0.991, 0.359], [5.194, 10.03, 10.004], [6.904, 10.158, 7.578], [6.256, 4.97, 5.339], [2.28, 8.295, 5.547]], "Ti": [[0.802, 2.125, 8.958], [10.19, 9.43, 8.762], [3.441, 5.791, 2.375], [4.532, 4.328, 4.719], [3.403, 10.066, 1.884], [8.299, 3.022, 0.268], [1.008, 7.773, 2.166], [9.43, 9.055, 3.975], [6.984, 6.697, 4.98], [2.975, 2.617, 6.849], [3.878, 6.063, 7.494], [0.847, 4.77, 0.598], [6.099, 4.594, 1.477], [3.191, 10.166, 9.024], [8.814, 7.68, 0.711], [7.742, 1.748, 3.047], [7.149, 6.312, 8.307], [4.818, 7.842, 0.1], [4.717, 0.904, 4.488], [7.305, 3.248, 5.681], [3.686, 7.957, 4.586], [10.001, 4.505, 7.39], [1.833, 7.239, 9.334], [9.018, 5.014, 3.113], [0.731, 7.501, 6.227], [1.453, 3.109, 3.734], [3.304, 2.655, 1.159], [5.74, 3.389, 8.815], [6.341, 8.838, 2.901], [5.671, 8.861, 6.923], [0.116, 0.594, 1.712]]}}, "structure_relaxed_by_dft": {"cubic_cell_side_angstrom": 10.318, "positions_angstrom": {"Nb": [[6.944, 10.308, 9.645], [9.668, 1.198, 5.78]], "O": [[1.757, 3.171, 10.22], [5.706, 9.837, 5.477], [0.889, 1.92, 5.086], [7.829, 1.458, 5.242], [0.364, 7.719, 3.967], [6.697, 2.959, 7.331], [9.976, 8.012, 7.643], [4.843, 6.247, 1.193], [4.241, 2.695, 8.176], [6.439, 0.444, 3.084], [7.064, 4.38, 10.096], [5.584, 7.474, 3.896], [1.727, 9.086, 8.496], [8.593, 6.045, 4.612], [1.606, 9.678, 2.156], [2.282, 1.237, 8.156], [9.532, 3.138, 9.181], [3.545, 5.896, 4.264], [7.779, 8.412, 4.05], [4.205, 9.573, 7.718], [1.12, 1.959, 2.288], [8.235, 6.666, 9.746], [3.629, 1.21, 5.887], [6.925, 2.959, 1.85], [2.392, 4.131, 2.087], [1.894, 6.272, 1.0], [3.861, 1.505, 2.669], [1.276, 3.349, 7.494], [9.564, 4.072, 1.298], [2.737, 7.528, 2.832], [7.122, 7.447, 6.697], [4.77, 4.371, 2.845], [0.378, 8.083, 0.033], [9.436, 0.698, 3.615], [9.238, 3.133, 6.374], [0.463, 0.654, 10.169], [8.645, 9.372, 9.778], [2.976, 3.29, 4.727], [6.948, 1.867, 9.677], [9.768, 6.55, 1.852], [8.691, 1.415, 1.369], [7.333, 5.575, 2.324], [9.986, 0.772, 7.715], [0.309, 5.731, 6.228], [3.71, 4.531, 6.58], [0.631, 5.511, 9.234], [3.847, 9.654, 3.817], [5.656, 2.64, 4.734], [8.301, 3.463, 3.839], [5.58, 5.231, 8.251], [4.585, 7.321, 6.327], [4.782, 8.808, 1.768], [8.305, 5.175, 7.507], [5.957, 7.785, 8.95], [2.109, 6.79, 7.501], [0.427, 4.562, 3.734], [9.987, 9.564, 5.649], [9.649, 9.092, 2.046], [4.68, 3.418, 0.343], [7.138, 8.532, 1.253], [3.06, 8.662, 0.092], [3.62, 6.57, 9.321], [3.151, 0.935, 0.392], [5.182, 9.95, 9.983], [6.929, 10.14, 7.841], [6.274, 5.004, 5.34], [2.26, 8.295, 5.531]], "Ti": [[0.807, 2.091, 8.947], [10.226, 9.454, 8.722], [3.405, 5.773, 2.344], [4.583, 4.274, 4.707], [3.393, 10.05, 1.94], [8.307, 3.049, 0.282], [0.984, 7.781, 2.123], [9.435, 9.08, 3.957], [6.982, 6.738, 4.987], [2.967, 2.658, 6.851], [3.89, 6.096, 7.487], [0.853, 4.686, 0.542], [6.108, 4.615, 1.492], [3.191, 10.157, 9.05], [8.809, 7.745, 0.685], [7.772, 1.795, 3.099], [7.151, 6.296, 8.318], [4.776, 7.822, 0.066], [4.752, 0.891, 4.573], [7.388, 3.316, 5.757], [3.667, 7.854, 4.561], [10.043, 4.556, 7.447], [1.816, 7.218, 9.336], [9.04, 5.092, 3.136], [0.734, 7.508, 6.2], [1.456, 3.132, 3.715], [3.332, 2.61, 1.183], [5.744, 3.381, 8.838], [6.314, 8.917, 2.861], [5.731, 8.922, 6.998], [0.104, 0.599, 1.691]]}}, "run_times": ["melt and quench on the learned potential PET-MAD-S 1.6, 6 runs (100 to 101 atoms): 7,692 to 8,752 s each on 4 vCPUs (AMD EPYC).", "r²SCAN+rVV10 relaxation in VASP, 6 runs (100 to 101 atoms): 389 to 8,780 s each on 16 vCPUs (AMD EPYC, Intel Xeon).", "r²SCAN response to a field in VASP, 4 runs (100 to 101 atoms): 1,109 to 1,832 s each on 16 vCPUs (AMD EPYC, Intel Xeon).", "r²SCAN+rVV10 force constants in VASP, 4 runs (100 to 101 atoms): 768 to 2,057 s each on 16 vCPUs (AMD EPYC, Intel Xeon).", "r²SCAN+rVV10 elastic constants in VASP, 6 runs (100 to 101 atoms): 2,105 to 4,364 s each on 16 vCPUs (AMD EPYC, Intel Xeon).", "HSE06 levels in VASP, 4 runs (100 to 101 atoms): 173 to 356 s each on 16 vCPUs (AMD EPYC, Intel Xeon).", "r²SCAN optical spectrum in VASP, 4 runs (100 to 101 atoms): 622 to 1,093 s each on 16 vCPUs (AMD EPYC, Intel Xeon)."]}